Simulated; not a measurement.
{"material": "amorphous Si₁O₁.₇₁N₀.₁₉ on Ge", "family": "amorphous insulators on silicon, germanium and other cubic channels", "design": {"channel": "Ge", "host": "Si", "guest": null, "share": 0.4, "nitrogen": 0.1}, "what": "one periodic stack of amorphous Si₁O₁.₇₁N₀.₁₉ and Ge(001), with two interfaces", "formula": "Ge88N12O98Si50", "method": "A stack is periodic, with two abrupt interfaces on Ge(001), and has no native oxide, interlayer, hydrogen or fixed charge. The insulator has just enough extra anions to take the electrons of the faces' cut bonds. The insulator was melted and quenched between the faces by the learned potential PET-MAD, with every mass set to 25 u, under restraints that keep the channel whole, its back bonds free of anions, the anions apart and the film unpolarised. Then r²SCAN relaxed it for up to about eight steps at one k-point, with the channel's inner planes held, and lined up the two sides by the potentials at their atoms. The insulator's edges are medians over 6 cells of the glass alone, which PET-MAD quenched and r²SCAN relaxed. They are from PBE0 with 1/ε∞ of exact exchange, in one snapshot of PET-MAD's zero-point and 300 K vibrations. The channel's edges are HSE06's at r²SCAN's lattice, with the valence edge raised as spin–orbit coupling raises r²SCAN's. The code is our DFT code, but for the channel's lattice and spin–orbit shift and the glass's ε∞, which are VASP's.", "check_against_measurements": {"summary": "This method failed its check, against internal photoemission from one group on 12 channels and photoemission from seven groups on silicon. Between channels, a change in the insulator's conduction edge over the channel's valence edge was 0.68 eV off (root mean square), where 0.5 was allowed and predicting no change gives 0.70. A change of insulator was 0.69 eV off for electrons, against 0.64, and 0.87 for holes, against 0.92. Without silica, both were about twice as far off as predicting no change. Against internal photoemission, the conduction edges of insulators other than silica lay 0.5 eV too low on silicon, on average, and 0.5 eV too high on germanium. Barriers for holes were 0.7 eV too high on average, and Al₂O₃'s and HfO₂'s on silicon 0.9 to 2.3 eV too high. Nine of the alloy channels weren't compared, SiGe among them. The channel's gap, which the barrier for electrons subtracts, is unchecked, as are the density, the permittivity and the bonds.", "properties": {}}, "caveats": ["The potential feels no long-range field, and it sets where the ions near the interface end up, and so the interface's dipole. Melting eight pairs again in r²SCAN moved their mean barriers by up to 0.7 eV, and the standard errors leave that out.", "A stack has a gap if r²SCAN gives it over 0.3 eV at its one k-point. The others are averaged in, and the mean is unsound if they are the majority.", "By our own rule, a cell is partly crystallised if its cations' strongest Bragg peak is over half a perfect crystal's. Glassy ones have 0.15 to 0.4 of it, and some lie between.", "The hybrid's gaps of these glasses can miss those of real films by about 2 eV either way. Silica's is 9.9 eV against a measured 8.9 (Afanas'ev and Stesmans, 2000)."], "this_stack": {"electron_barrier_ev": null, "hole_barrier_ev": null, "r2scan_gap_at_one_k_point_ev": 0.022}, "mean_of_all_stacks": {"electron_barrier_ev": null, "hole_barrier_ev": null, "percent_with_a_gap": 40.0}, "partly_crystallised": false, "strongest_bragg_peak_of_the_cations": 0.147, "mean_atom_of_the_channel_faces": {"bonds_to_insulator_anions": 1.938, "bonds_to_insulator_cations": 0.188, "bonds_along_the_face": 0.125, "share_with_under_four_bonds": 0.0}, "largest_force_left_ev_angstrom": 0.122, "quench_ps": 13.8, "structure_from_learned_potential": {"lattice_angstrom": [[11.361, 0.0, 0.0], [0.0, 11.361, 0.0], [0.0, 0.0, 32.599]], "sites_fractional": [["Ge", 0.9984, 0.0034, 0.4227], ["Ge", 0.2725, 0.2689, 0.4377], ["Ge", 0.9833, 0.4888, 0.4425], ["Ge", 0.2908, 0.7651, 0.4424], ["Ge", 0.4742, 0.9859, 0.4462], ["Ge", 0.7039, 0.3007, 0.4622], ["Ge", 0.4603, 0.4812, 0.4223], ["Ge", 0.7723, 0.7832, 0.4387], ["Ge", 0.1174, 0.3702, 0.3959], ["Ge", 0.3725, 0.1188, 0.3955], ["Ge", 0.1405, 0.8662, 0.394], ["Ge", 0.3635, 0.6359, 0.3865], ["Ge", 0.623, 0.3688, 0.3928], ["Ge", 0.8558, 0.1481, 0.3969], ["Ge", 0.6219, 0.891, 0.3974], ["Ge", 0.8762, 0.63, 0.3966], ["Ge", 0.9956, 0.2464, 0.3499], ["Ge", 0.2509, 0.9987, 0.3493], ["Ge", 0.005, 0.7484, 0.3504], ["Ge", 0.2391, 0.4981, 0.3491], ["Ge", 0.5001, 0.2407, 0.3501], ["Ge", 0.754, 0.0073, 0.3505], ["Ge", 0.5063, 0.7561, 0.3499], ["Ge", 0.7522, 0.501, 0.3513], ["Ge", 0.125, 0.125, 0.3049], ["Ge", 0.375, 0.375, 0.3049], ["Ge", 0.125, 0.625, 0.3049], ["Ge", 0.375, 0.875, 0.3049], ["Ge", 0.625, 0.125, 0.3049], ["Ge", 0.875, 0.375, 0.3049], ["Ge", 0.625, 0.625, 0.3049], ["Ge", 0.875, 0.875, 0.3049], ["Ge", 0.0, 0.0, 0.2614], ["Ge", 0.25, 0.25, 0.2614], ["Ge", 0.0, 0.5, 0.2614], ["Ge", 0.25, 0.75, 0.2614], ["Ge", 0.5, 0.0, 0.2614], ["Ge", 0.75, 0.25, 0.2614], ["Ge", 0.5, 0.5, 0.2614], ["Ge", 0.75, 0.75, 0.2614], ["Ge", 0.125, 0.375, 0.2178], ["Ge", 0.375, 0.125, 0.2178], ["Ge", 0.125, 0.875, 0.2178], ["Ge", 0.375, 0.625, 0.2178], ["Ge", 0.625, 0.375, 0.2178], ["Ge", 0.875, 0.125, 0.2178], ["Ge", 0.625, 0.875, 0.2178], ["Ge", 0.875, 0.625, 0.2178], ["Ge", 0.0, 0.25, 0.1743], ["Ge", 0.25, 0.0, 0.1743], ["Ge", 0.0, 0.75, 0.1743], ["Ge", 0.25, 0.5, 0.1743], ["Ge", 0.5, 0.25, 0.1743], ["Ge", 0.75, 0.0, 0.1743], ["Ge", 0.5, 0.75, 0.1743], ["Ge", 0.75, 0.5, 0.1743], ["Ge", 0.125, 0.125, 0.1307], ["Ge", 0.375, 0.375, 0.1307], ["Ge", 0.125, 0.625, 0.1307], ["Ge", 0.375, 0.875, 0.1307], ["Ge", 0.625, 0.125, 0.1307], ["Ge", 0.875, 0.375, 0.1307], ["Ge", 0.625, 0.625, 0.1307], ["Ge", 0.875, 0.875, 0.1307], ["Ge", 0.0009, 0.0067, 0.0876], ["Ge", 0.2516, 0.2468, 0.0852], ["Ge", 0.0097, 0.4926, 0.0934], ["Ge", 0.2541, 0.7512, 0.0871], ["Ge", 0.497, 0.0068, 0.0848], ["Ge", 0.7439, 0.2519, 0.0854], ["Ge", 0.5088, 0.4982, 0.0869], ["Ge", 0.7472, 0.7503, 0.0885], ["Ge", 0.1228, 0.3781, 0.0465], ["Ge", 0.3834, 0.1406, 0.037], ["Ge", 0.1415, 0.8947, 0.0464], ["Ge", 0.3904, 0.6296, 0.0464], ["Ge", 0.6359, 0.3891, 0.0381], ["Ge", 0.8789, 0.134, 0.0435], ["Ge", 0.6276, 0.879, 0.0446], ["Ge", 0.8944, 0.6258, 0.056], ["Ge", 0.9566, 0.308, 0.0052], ["Ge", 0.279, 0.9861, 0.9962], ["Ge", 0.0046, 0.7665, 0.0144], ["Ge", 0.2647, 0.4988, 0.01], ["Ge", 0.4785, 0.2998, 0.9928], ["Ge", 0.785, 0.9717, 0.0061], ["Ge", 0.4923, 0.7696, 0.9995], ["Ge", 0.8117, 0.4932, 0.0065], ["O", 0.3507, 0.3942, 0.7703], ["Si", 0.4383, 0.2442, 0.8993], ["O", 0.4533, 0.6894, 0.8725], ["O", 0.8926, 0.2115, 0.7362], ["O", 0.5402, 0.4769, 0.7382], ["Si", 0.511, 0.0779, 0.5347], ["O", 0.6304, 0.0272, 0.5561], ["O", 0.1137, 0.0824, 0.5426], ["Si", 0.2546, 0.6812, 0.5851], ["O", 0.236, 0.663, 0.4784], ["O", 0.0162, 0.3451, 0.7818], ["N", 0.8576, 0.8293, 0.0008], ["Si", 0.8429, 0.1343, 0.623], ["O", 0.1299, 0.937, 0.679], ["O", 0.5449, 0.5499, 0.9402], ["O", 0.6841, 0.9831, 0.8841], ["Si", 0.4011, 0.7261, 0.8276], ["O", 0.9344, 0.3557, 0.8912], ["Si", 0.4493, 0.2657, 0.6031], ["Si", 0.0444, 0.4597, 0.6681], ["Si", 0.6936, 0.7044, 0.5281], ["Si", 0.2268, 0.8315, 0.6702], ["O", 0.6467, 0.5542, 0.8029], ["Si", 0.1285, 0.6447, 0.7247], ["O", 0.1955, 0.2769, 0.8288], ["O", 0.767, 0.0219, 0.9556], ["O", 0.6007, 0.364, 0.4963], ["O", 0.1476, 0.6376, 0.899], ["Si", 0.4312, 0.8324, 0.5251], ["O", 0.8177, 0.7997, 0.7137], ["Si", 0.3058, 0.522, 0.786], ["Si", 0.6304, 0.9792, 0.6027], ["O", 0.5143, 0.2739, 0.9413], ["O", 0.4828, 0.2736, 0.7124], ["Si", 0.9224, 0.8368, 0.499], ["O", 0.2416, 0.9431, 0.784], ["O", 0.9367, 0.9275, 0.5356], ["O", 0.5205, 0.5676, 0.462], ["O", 0.3348, 0.1584, 0.917], ["O", 0.5036, 0.9773, 0.6255], ["O", 0.7618, 0.1995, 0.8861], ["Si", 0.5295, 0.1652, 0.8134], ["Si", 0.3517, 0.9685, 0.8142], ["O", 0.0745, 0.2912, 0.5934], ["Si", 0.4579, 0.5312, 0.5876], ["O", 0.3582, 0.8828, 0.6795], ["Si", 0.1057, 0.9863, 0.782], ["O", 0.6616, 0.1039, 0.8147], ["Si", 0.6874, 0.7545, 0.6998], ["O", 0.0217, 0.2549, 0.4993], ["O", 0.6827, 0.5689, 0.514], ["N", 0.3427, 0.7562, 0.5541], ["O", 0.5922, 0.8547, 0.6887], ["N", 0.7896, 0.7694, 0.4955], ["O", 0.1458, 0.6283, 0.5553], ["O", 0.7544, 0.683, 0.5731], ["O", 0.3109, 0.9877, 0.862], ["O", 0.7106, 0.674, 0.6592], ["O", 0.0171, 0.2621, 0.9584], ["O", 0.871, 0.5765, 0.8115], ["Si", 0.1753, 0.2675, 0.6283], ["Si", 0.0575, 0.0306, 0.6527], ["Si", 0.8967, 0.3131, 0.5083], ["N", 0.7787, 0.6019, 0.9644], ["O", 0.0099, 0.6665, 0.7516], ["N", 0.9148, 0.0787, 0.6665], ["O", 0.0905, 0.5858, 0.6819], ["Si", 0.6658, 0.1131, 0.8649], ["O", 0.1096, 0.1276, 0.7743], ["Si", 0.0977, 0.6061, 0.9434], ["O", 0.514, 0.7747, 0.9455], ["O", 0.9854, 0.1778, 0.8387], ["O", 0.5308, 0.0894, 0.4846], ["Si", 0.8266, 0.1127, 0.7096], ["O", 0.7995, 0.4123, 0.7613], ["N", 0.425, 0.6221, 0.7904], ["O", 0.5696, 0.7788, 0.5272], ["O", 0.9028, 0.8956, 0.4518], ["N", 0.0058, 0.7141, 0.961], ["Si", 0.4772, 0.3558, 0.7515], ["O", 0.8489, 0.2776, 0.6241], ["O", 0.355, 0.392, 0.9869], ["Si", 0.5572, 0.1776, 0.6865], ["O", 0.309, 0.2616, 0.6126], ["Si", 0.9493, 0.6852, 0.796], ["O", 0.4927, 0.401, 0.604], ["O", 0.5396, 0.2874, 0.7894], ["O", 0.8093, 0.8138, 0.9197], ["O", 0.8683, 0.8039, 0.7914], ["O", 0.6258, 0.6882, 0.7385], ["O", 0.7603, 0.3883, 0.8394], ["O", 0.7178, 0.0699, 0.6255], ["Si", 0.078, 0.2355, 0.8052], ["O", 0.0356, 0.7545, 0.4981], ["O", 0.0179, 0.4882, 0.9493], ["O", 0.3706, 0.3829, 0.4517], ["O", 0.2047, 0.7565, 0.7126], ["N", 0.5288, 0.173, 0.8668], ["O", 0.1553, 0.3711, 0.6621], ["O", 0.0485, 0.6891, 0.8311], ["Si", 0.0441, 0.3642, 0.9228], ["Si", 0.1172, 0.1488, 0.4987], ["Si", 0.5584, 0.5924, 0.7662], ["O", 0.3827, 0.3497, 0.872], ["Si", 0.1208, 0.6421, 0.5071], ["O", 0.7865, 0.2227, 0.5004], ["O", 0.5502, 0.6292, 0.6055], ["O", 0.208, 0.6039, 0.9755], ["Si", 0.1695, 0.639, 0.8501], ["O", 0.698, 0.1711, 0.698], ["O", 0.385, 0.8792, 0.0097], ["Si", 0.016, 0.0568, 0.8629], ["O", 0.5287, 0.2088, 0.6394], ["O", 0.4209, 0.9698, 0.5405], ["Si", 0.4848, 0.9377, 0.6731], ["O", 0.8627, 0.4024, 0.4689], ["O", 0.6725, 0.8471, 0.6098], ["O", 0.9678, 0.4695, 0.6261], ["N", 0.2155, 0.7604, 0.626], ["N", 0.3979, 0.8569, 0.4715], ["Si", 0.6875, 0.5424, 0.9275], ["O", 0.9019, 0.1118, 0.5782], ["O", 0.9136, 0.0039, 0.8913], ["O", 0.4723, 0.1952, 0.56], ["O", 0.4981, 0.0552, 0.7006], ["N", 0.2365, 0.5111, 0.8336], ["O", 0.2623, 0.7404, 0.837], ["Si", 0.7984, 0.3363, 0.8827], ["O", 0.8951, 0.3787, 0.552], ["O", 0.8095, 0.0048, 0.7421], ["O", 0.9624, 0.4134, 0.7052], ["O", 0.0508, 0.5261, 0.4898], ["Si", 0.8789, 0.8815, 0.7489], ["O", 0.6703, 0.6464, 0.8933], ["Si", 0.9177, 0.3471, 0.7452], ["O", 0.0453, 0.9657, 0.608], ["Si", 0.0035, 0.0193, 0.5651], ["Si", 0.8558, 0.7352, 0.9573], ["O", 0.2094, 0.5625, 0.7532], ["O", 0.2532, 0.9634, 0.9439], ["O", 0.7266, 0.4099, 0.9183], ["Si", 0.2426, 0.3788, 0.8613], ["O", 0.1222, 0.0842, 0.8944], ["O", 0.467, 0.5177, 0.5382], ["Si", 0.6698, 0.7049, 0.6125], ["Si", 0.9456, 0.3544, 0.5977], ["Si", 0.7688, 0.483, 0.8029], ["O", 0.0188, 0.9196, 0.7502], ["O", 0.2427, 0.207, 0.4872], ["O", 0.4222, 0.0836, 0.7979], ["Si", 0.5633, 0.5005, 0.5032], ["N", 0.1754, 0.3772, 0.9055], ["O", 0.4428, 0.8574, 0.8147], ["O", 0.0825, 0.0503, 0.4655], ["O", 0.3254, 0.5608, 0.6011], ["Si", 0.7966, 0.9545, 0.9124], ["Si", 0.2564, 0.0478, 0.9027], ["O", 0.054, 0.9627, 0.8283], ["O", 0.143, 0.1443, 0.6499], ["Si", 0.5354, 0.672, 0.911]]}, "structure_after_r2scan": {"lattice_angstrom": [[11.361, 0.0, 0.0], [0.0, 11.361, 0.0], [0.0, 0.0, 32.599]], "sites_fractional": [["Ge", 0.9898, 0.0009, 0.4215], ["Ge", 0.2581, 0.261, 0.4329], ["Ge", 0.973, 0.4847, 0.44], ["Ge", 0.2788, 0.7616, 0.439], ["Ge", 0.4633, 0.9824, 0.4439], ["Ge", 0.6974, 0.3092, 0.4578], ["Ge", 0.4479, 0.4811, 0.4197], ["Ge", 0.7643, 0.7871, 0.4399], ["Ge", 0.106, 0.3684, 0.394], ["Ge", 0.365, 0.1135, 0.3935], ["Ge", 0.1311, 0.8657, 0.3924], ["Ge", 0.3566, 0.6367, 0.3831], ["Ge", 0.6152, 0.3755, 0.3902], ["Ge", 0.8503, 0.1455, 0.3953], ["Ge", 0.6161, 0.8905, 0.3973], ["Ge", 0.8695, 0.6331, 0.3976], ["Ge", 0.9903, 0.2423, 0.3483], ["Ge", 0.2459, 0.9945, 0.3476], ["Ge", 0.0003, 0.7452, 0.3497], ["Ge", 0.2341, 0.4938, 0.3479], ["Ge", 0.4957, 0.2381, 0.3496], ["Ge", 0.7503, 0.0036, 0.3499], ["Ge", 0.5049, 0.7548, 0.349], ["Ge", 0.7522, 0.5023, 0.3506], ["Ge", 0.125, 0.125, 0.3049], ["Ge", 0.375, 0.375, 0.3049], ["Ge", 0.125, 0.625, 0.3049], ["Ge", 0.375, 0.875, 0.3049], ["Ge", 0.625, 0.125, 0.3049], ["Ge", 0.875, 0.375, 0.3049], ["Ge", 0.625, 0.625, 0.3049], ["Ge", 0.875, 0.875, 0.3049], ["Ge", 0.0, 0.0, 0.2614], ["Ge", 0.25, 0.25, 0.2614], ["Ge", 0.0, 0.5, 0.2614], ["Ge", 0.25, 0.75, 0.2614], ["Ge", 0.5, 0.0, 0.2614], ["Ge", 0.75, 0.25, 0.2614], ["Ge", 0.5, 0.5, 0.2614], ["Ge", 0.75, 0.75, 0.2614], ["Ge", 0.125, 0.375, 0.2178], ["Ge", 0.375, 0.125, 0.2178], ["Ge", 0.125, 0.875, 0.2178], ["Ge", 0.375, 0.625, 0.2178], ["Ge", 0.625, 0.375, 0.2178], ["Ge", 0.875, 0.125, 0.2178], ["Ge", 0.625, 0.875, 0.2178], ["Ge", 0.875, 0.625, 0.2178], ["Ge", 0.0, 0.25, 0.1743], ["Ge", 0.25, 0.0, 0.1743], ["Ge", 0.0, 0.75, 0.1743], ["Ge", 0.25, 0.5, 0.1743], ["Ge", 0.5, 0.25, 0.1743], ["Ge", 0.75, 0.0, 0.1743], ["Ge", 0.5, 0.75, 0.1743], ["Ge", 0.75, 0.5, 0.1743], ["Ge", 0.125, 0.125, 0.1307], ["Ge", 0.375, 0.375, 0.1307], ["Ge", 0.125, 0.625, 0.1307], ["Ge", 0.375, 0.875, 0.1307], ["Ge", 0.625, 0.125, 0.1307], ["Ge", 0.875, 0.375, 0.1307], ["Ge", 0.625, 0.625, 0.1307], ["Ge", 0.875, 0.875, 0.1307], ["Ge", 0.0013, 0.0048, 0.0868], ["Ge", 0.2508, 0.2455, 0.0848], ["Ge", 0.0098, 0.4909, 0.0923], ["Ge", 0.2538, 0.7506, 0.0864], ["Ge", 0.4965, 0.0039, 0.0842], ["Ge", 0.7439, 0.2494, 0.0846], ["Ge", 0.5074, 0.4974, 0.0865], ["Ge", 0.749, 0.7488, 0.0882], ["Ge", 0.1173, 0.3697, 0.0445], ["Ge", 0.3794, 0.1354, 0.0354], ["Ge", 0.1354, 0.8866, 0.0438], ["Ge", 0.3856, 0.6243, 0.0448], ["Ge", 0.631, 0.3851, 0.0365], ["Ge", 0.8756, 0.1274, 0.0419], ["Ge", 0.6256, 0.8731, 0.0436], ["Ge", 0.8897, 0.6193, 0.0542], ["Ge", 0.9482, 0.3013, 0.0029], ["Ge", 0.2763, 0.9773, 0.9947], ["Ge", 0.9978, 0.7578, 0.0118], ["Ge", 0.2607, 0.4904, 0.0087], ["Ge", 0.4707, 0.2952, 0.9902], ["Ge", 0.7812, 0.9633, 0.0045], ["Ge", 0.4897, 0.7635, 0.9975], ["Ge", 0.8061, 0.4864, 0.0047], ["O", 0.3365, 0.3794, 0.7663], ["Si", 0.4287, 0.2348, 0.8967], ["O", 0.4401, 0.6757, 0.8702], ["O", 0.8683, 0.198, 0.7366], ["O", 0.5269, 0.4607, 0.7345], ["Si", 0.4979, 0.0728, 0.5326], ["O", 0.6158, 0.0187, 0.5534], ["O", 0.105, 0.0851, 0.5399], ["Si", 0.237, 0.6781, 0.5814], ["O", 0.2222, 0.656, 0.4732], ["O", 0.0053, 0.3281, 0.7801], ["N", 0.8516, 0.8204, 0.9974], ["Si", 0.8308, 0.1168, 0.6212], ["O", 0.1276, 0.9328, 0.6781], ["O", 0.5346, 0.5411, 0.9383], ["O", 0.6731, 0.9732, 0.8822], ["Si", 0.3895, 0.71, 0.8249], ["O", 0.9199, 0.356, 0.8857], ["Si", 0.4335, 0.2548, 0.6013], ["Si", 0.031, 0.4488, 0.666], ["Si", 0.6753, 0.7023, 0.5243], ["Si", 0.2136, 0.8194, 0.6683], ["O", 0.6364, 0.5432, 0.7978], ["Si", 0.1107, 0.6322, 0.7239], ["O", 0.1906, 0.2594, 0.8246], ["O", 0.7567, 0.0113, 0.9538], ["O", 0.5905, 0.3704, 0.4908], ["O", 0.1468, 0.6204, 0.8976], ["Si", 0.4137, 0.83, 0.5218], ["O", 0.8071, 0.7816, 0.7132], ["Si", 0.2914, 0.5067, 0.7828], ["Si", 0.6189, 0.9634, 0.5992], ["O", 0.5048, 0.2639, 0.9386], ["O", 0.4664, 0.2601, 0.7079], ["Si", 0.9164, 0.8324, 0.4986], ["O", 0.2307, 0.9307, 0.7814], ["O", 0.9557, 0.9099, 0.5363], ["O", 0.4725, 0.5639, 0.4641], ["O", 0.325, 0.1479, 0.9128], ["O", 0.492, 0.9564, 0.6214], ["O", 0.7536, 0.1898, 0.8829], ["Si", 0.5196, 0.1508, 0.8108], ["Si", 0.3422, 0.9532, 0.8118], ["O", 0.0579, 0.2728, 0.5934], ["Si", 0.4439, 0.5256, 0.589], ["O", 0.3507, 0.8574, 0.6751], ["Si", 0.0938, 0.9714, 0.7804], ["O", 0.6519, 0.0906, 0.8125], ["Si", 0.6779, 0.7404, 0.6973], ["O", 0.0079, 0.2493, 0.4936], ["O", 0.6705, 0.5838, 0.4961], ["N", 0.3211, 0.755, 0.5495], ["O", 0.5887, 0.8442, 0.6833], ["N", 0.7773, 0.7804, 0.4972], ["O", 0.1276, 0.6287, 0.5511], ["O", 0.7161, 0.6478, 0.5684], ["O", 0.3036, 0.9728, 0.8595], ["O", 0.7063, 0.6649, 0.6555], ["O", 0.9915, 0.2541, 0.9537], ["O", 0.8575, 0.5649, 0.8121], ["Si", 0.1632, 0.2612, 0.628], ["Si", 0.0515, 0.03, 0.6547], ["Si", 0.8841, 0.3058, 0.5057], ["N", 0.7724, 0.5909, 0.961], ["O", 0.9979, 0.6548, 0.753], ["N", 0.903, 0.0672, 0.6653], ["O", 0.0602, 0.5778, 0.6816], ["Si", 0.6562, 0.1028, 0.8628], ["O", 0.0938, 0.1123, 0.7714], ["Si", 0.0915, 0.5964, 0.9419], ["O", 0.5045, 0.7663, 0.9429], ["O", 0.98, 0.1633, 0.8383], ["O", 0.5181, 0.0843, 0.4823], ["Si", 0.8103, 0.0984, 0.7085], ["O", 0.7964, 0.412, 0.7567], ["N", 0.4113, 0.606, 0.787], ["O", 0.5512, 0.7758, 0.5229], ["O", 0.8939, 0.8975, 0.452], ["N", 0.9989, 0.7048, 0.9578], ["Si", 0.4629, 0.3402, 0.7481], ["O", 0.8294, 0.2602, 0.6199], ["O", 0.3473, 0.3867, 0.9821], ["Si", 0.5414, 0.1626, 0.6833], ["O", 0.2924, 0.243, 0.6088], ["Si", 0.9361, 0.6738, 0.7975], ["O", 0.4687, 0.3924, 0.604], ["O", 0.5284, 0.2695, 0.7844], ["O", 0.7975, 0.8022, 0.9174], ["O", 0.855, 0.792, 0.7913], ["O", 0.6056, 0.6732, 0.733], ["O", 0.7453, 0.3706, 0.8338], ["O", 0.7079, 0.0485, 0.6231], ["Si", 0.0685, 0.2191, 0.8036], ["O", 0.0174, 0.7387, 0.4888], ["O", 0.0122, 0.4781, 0.9457], ["O", 0.3626, 0.3699, 0.4431], ["O", 0.1863, 0.7423, 0.7092], ["N", 0.5198, 0.1653, 0.8637], ["O", 0.1528, 0.3794, 0.6555], ["O", 0.0355, 0.6766, 0.8323], ["Si", 0.0261, 0.3548, 0.919], ["Si", 0.108, 0.1477, 0.4959], ["Si", 0.5437, 0.577, 0.7624], ["O", 0.3715, 0.34, 0.8693], ["Si", 0.1086, 0.6351, 0.5026], ["O", 0.7714, 0.2211, 0.4953], ["O", 0.5228, 0.6267, 0.6116], ["O", 0.2009, 0.5935, 0.974], ["Si", 0.159, 0.6238, 0.8485], ["O", 0.6823, 0.1528, 0.694], ["O", 0.3848, 0.8735, 0.0075], ["Si", 0.0075, 0.0404, 0.8621], ["O", 0.5165, 0.1929, 0.6354], ["O", 0.4041, 0.9671, 0.537], ["Si", 0.4743, 0.9199, 0.6696], ["O", 0.8524, 0.4003, 0.4666], ["O", 0.6654, 0.8304, 0.6009], ["O", 0.9505, 0.4546, 0.6244], ["N", 0.1941, 0.7533, 0.6227], ["N", 0.3842, 0.8542, 0.4678], ["Si", 0.6768, 0.534, 0.9253], ["O", 0.8879, 0.092, 0.5756], ["O", 0.9017, 0.9901, 0.889], ["O", 0.4601, 0.1921, 0.5566], ["O", 0.4799, 0.0399, 0.6957], ["N", 0.2208, 0.4951, 0.8299], ["O", 0.2497, 0.7236, 0.8326], ["Si", 0.7843, 0.3279, 0.8786], ["O", 0.8853, 0.3662, 0.55], ["O", 0.7948, 0.9874, 0.7395], ["O", 0.9609, 0.379, 0.7012], ["O", 0.0472, 0.5131, 0.4864], ["Si", 0.8664, 0.8662, 0.7483], ["O", 0.6576, 0.6366, 0.8905], ["Si", 0.9078, 0.3313, 0.7436], ["O", 0.0531, 0.9757, 0.6081], ["Si", 0.0037, 0.0155, 0.5649], ["Si", 0.8484, 0.7257, 0.955], ["O", 0.1976, 0.5465, 0.7485], ["O", 0.2557, 0.9499, 0.942], ["O", 0.711, 0.4022, 0.9131], ["Si", 0.2316, 0.3627, 0.8576], ["O", 0.115, 0.0624, 0.8932], ["O", 0.4844, 0.5231, 0.5415], ["Si", 0.651, 0.6907, 0.6107], ["Si", 0.9299, 0.3388, 0.5967], ["Si", 0.758, 0.4719, 0.7998], ["O", 0.0061, 0.905, 0.7482], ["O", 0.2315, 0.2085, 0.4837], ["O", 0.4142, 0.0669, 0.7949], ["Si", 0.5519, 0.505, 0.4997], ["N", 0.1574, 0.3534, 0.9004], ["O", 0.4311, 0.8403, 0.8107], ["O", 0.0805, 0.0472, 0.4623], ["O", 0.3066, 0.555, 0.5938], ["Si", 0.7846, 0.9431, 0.911], ["Si", 0.2512, 0.0325, 0.9008], ["O", 0.0422, 0.9477, 0.8264], ["O", 0.1295, 0.1494, 0.656], ["Si", 0.524, 0.6619, 0.9089]]}, "definitions": "The barrier for holes is the channel's valence edge less the insulator's, and that for electrons is the insulator's conduction edge less the channel's. By our own rule, the glass's valence edge passes over one filled level for every 20 anions, which in oxides usually puts it 0.2 to 0.7 eV under the highest, and with nitrogen can put it further. Its conduction edge passes over up to as many empty levels that are spread over fewer than ten atoms.", "notes_on_the_results": {"why_null": "Most of this design's stacks have no gap, so charge can cross their interfaces and pin the line-up. The mean barriers are left null, as are those of each stack with no gap."}, "run_times": ["r²SCAN and HSE06 on the channel's crystal in our DFT code (8 atoms): 44 s on 16 vCPUs (Intel Xeon).", "melt, quench and vibrations of the glass with PET-MAD, 6 runs (119 atoms): 1,652 to 2,579 s each on 4 vCPUs (AMD EPYC).", "r²SCAN relaxation of the glass in our DFT code, 6 runs (119 atoms): 101 to 241 s each on 16 vCPUs (AMD EPYC, Intel Xeon).", "levels of the glass in our DFT code, once with HSE06 and twice with dielectric-dependent PBE0, 6 runs (119 atoms): 208 to 285 s each on 16 vCPUs (AMD EPYC).", "melt and quench of the insulator on the channel with PET-MAD, 10 runs (248 atoms): 564 to 1,825 s each on 16 vCPUs (AMD EPYC, Intel Xeon).", "r²SCAN relaxation of the stack in our DFT code, 10 runs (248 atoms): 279 to 970 s each on 16 vCPUs (AMD EPYC, Intel Xeon)."]}